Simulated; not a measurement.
{"formula": "Lu0.25Sc0.75VO4", "space_group": "I4_1/amd", "property": "random alloy", "of": {"alloy": "Lu1-xScxVO4", "x": 0.75}, "method": {"name": "r²SCAN on a special quasirandom cell of 96 atoms, at 0 K and without the entropy of mixing; the gap is HSE06's without spin–orbit coupling, self-consistent on one k-point, plus what a dense mesh adds in the end members, and with degenerate band edges averaged", "program": "The DFT code, and icet 4.0 for the arrangement"}, "notes": ["In our tests two codes' mixing energies differed by up to 1.3 meV per atom, which here would be 0.04 eV in the interaction parameter.", "The cell holds only 4 Lu atoms, so it is a rough stand-in for a random alloy, above all for the bowing.", "The distances are means over each shared site's 8 nearest atoms.", "The formation energy is relative to hcp Lu (ferromagnetic in r²SCAN, unlike the real metal; the moments lower that metal by about 25 meV per Lu atom), hcp Sc (ferromagnetic in r²SCAN, unlike the real metal; the moments lower that metal by about 40 meV per Sc atom), bcc V and O₂ molecules."], "structure": {"origin_choice": 2, "cell": {"a": 6.841, "c": 6.141}, "sites": [[{"Lu": 0.25, "Sc": 0.75}, "4a", 0, 0.75, 0.125], ["V", "4b", 0, 0.25, 0.375], ["O", "16h", 0, 0.0587, 0.1977]], "relaxed_in": "r²SCAN", "starting_structure": "one between the relaxed LuVO4 and ScVO4, both begun in the structure of LuVO4, which is a measured one from the Crystallography Open Database"}, "values": {"band_gap_eV": 4.23, "band_gap_with_spin_orbit_eV": 4.23, "gap_type": "direct", "valence_top_at": "Γ", "conduction_bottom_at": "Γ", "bowing_at_this_x_eV": 0.09, "end_members_gaps_in_this_structure_eV": {"LuVO4": 4.48, "ScVO4": 4.16}, "mixing_energy_meV_per_atom": 2.7, "interaction_parameter_eV_per_shared_site": 0.086, "formation_energy_eV_per_atom": -3.163, "density_g_per_cm3": 4.45, "volume_Å3_per_atom": 11.98, "volume_above_vegards_law_percent": 0.1, "mean_nearest_neighbour_distances_Å": {"Lu–O": 2.31, "Sc–O": 2.25}}, "ground_state": {"method": "r²SCAN", "program": "dft", "energy_above_hull_meV_per_atom": 3}, "notes_on_the_results": {"notes": ["The structure is the supercell's average, in LuVO4's symmetry, and the atoms lie up to 0.08 Å from its sites. A learned potential took the relaxation's first steps, and DFT finished it."], "on_the_method": {"known_error": "In our tests on 35 oxides of early transition metals to which it gave over 4 eV, HSE06's gap was always wider than the measured one, mostly an edge of absorption, by 1.0 eV on average."}}, "run_times": {"this_property": ["r²SCAN single point, 2 runs (12 atoms): 7 s (4×4×4 k-mesh, spin-polarised) and 7 s (256 k-points) on 4 vCPUs.", "r²SCAN relaxation (12 atoms, 4×4×4 k-mesh, 5 steps): 8 s on 4 vCPUs (AMD EPYC 9R45).", "r²SCAN single point with band energies, 2 runs (12 atoms, 4×4×4 k-mesh): 4 s (bands at 4 k-points) and 6 s (bands at 60 k-points) on 4 vCPUs (AMD EPYC).", "The learned potential PET-OMat, first guess at the structure, which DFT may not use (12 atoms): 9 s on 4 vCPUs (AMD EPYC).", "r²SCAN single point, 4 runs (12 atoms): from 6 s (4×4×4 k-mesh) to 10 s (256 k-points) on 4 vCPUs (AMD EPYC), summing to 31 s.", "r²SCAN relaxation (12 atoms, 4×4×4 k-mesh, 6 steps): 9 s on 4 vCPUs (AMD EPYC).", "r²SCAN relaxation (96 atoms, 2×2×2 k-mesh, 4 steps): 48 s on 16 vCPUs (AMD EPYC).", "r²SCAN single point with band energies, 5 runs: from 5 s (12 atoms, 2×2×2 k-mesh, bands at 1 k-point) to 31 s (96 atoms, 1 k-point, bands at 1 k-point) on 4 vCPUs (AMD EPYC), summing to 58 s.", "The learned potential PET-MAD, relaxations of the shaken end members, with the choice of their supercell (96 atoms): 54 s on 4 vCPUs (AMD EPYC).", "HSE06 single point with band energies, 4 runs (12 atoms, bands at 1 k-point): from 7 s (32 k-points) to 12 s (2×2×2 k-mesh) on 16 vCPUs (AMD EPYC), summing to 39 s.", "icet and the learned potential PET-MAD, search for a special quasirandom structure, and its relaxation to start DFT from (96 atoms): 42 s on 4 vCPUs (AMD EPYC).", "r²SCAN+SOC single point with band energies, 2 runs (12 atoms, 2×2×2 k-mesh, bands at 1 k-point): 7 to 8 s each on 4 vCPUs (AMD EPYC).", "HSE06 single point with unfolded bands (96 atoms, 1 k-point, bands at 1 k-point): 9.7 min on 16 vCPUs (AMD EPYC).", "Together these used 3.2 vCPU-hours.", "Its runs, timed or not, include those on its pure end members."]}}